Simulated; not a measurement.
{"formula": "Hf3ZrS8", "space_group": "R-3m", "property": "point defect", "of": {"defect": "Eu on Zr's site"}, "method": {"name": "r²SCAN+rVV10 supercell at one k-point, searched from several starting structures in PBEsol, corrected for its size, and set against HSE06's band edges", "program": "VASP 6.6.1, with our DFT code for the band edges and the permittivity, and pydefect 0.10.1 for the correction", "known_error": "Levels of a 4f shell weren't checked against measurement, but in r²SCAN Eu's lay 1.1 and 2.9 eV nearer the valence band, in two crystals, than an empirical model of spectra puts them; formation energies were 0.5 eV off for Schottky and Frenkel pairs, nearly all in halides, and a like calculation of neutral oxygen vacancies was 0.8 eV off."}, "notes": ["Charges from +1 to −3 were calculated, in a supercell of 48 atoms whose images lie 10.3 Å apart. There, at one mean-value k-point, away from Γ, VASP relaxed 17 defect structures with PBEsol, and then, with r²SCAN+rVV10, the best at each charge that the defect held. A relaxation stops, often at its first step in the second functional, once it is predicted to gain under 4 meV more in the first or 8 meV in the second, and that gain is counted. One that runs out of steps may have up to 50 meV left. The size correction (after Kumagai and Oba) uses a static permittivity of 5 to 38 by axis.", "Each charge's spin was set by Hund's rule. Only the nearest neighbours are listed, so longer bonds may be left out.", "The remaining notes are on the crystal's structure and ground state.", "The gap in r²SCAN+rVV10 is typically 20 to 30% too narrow, by our tests."], "caution": "Some of these results are doubtful; see the notes after them.", "structure": {"cell": {"a": 7.289, "c": 18.011}, "sites": [["Hf", "9d", 0.5, 0, 0.5], ["Zr", "3b", 0, 0, 0.5], ["S", "6c", 0, 0, 0.2463], ["S", "18h", 0.1653, 0.8347, 0.0868]], "relaxed_in": "r²SCAN+rVV10", "starting_structure": "a calculated one from the Alexandria database"}, "values": {"stable_charges": null, "transition_levels": null, "formation_energy_with_fermi_level_at_valence_band_top_eV": null, "formation_energy_with_fermi_level_in_mid_gap_eV": null}, "ground_state": {"method": "r²SCAN+rVV10", "program": "our DFT code", "energy_above_hull_meV_per_atom": 8, "magnetic_order": "none"}, "notes_on_the_results": {"notes": ["The band edges are HSE06's, by our DFT code, 1.7 eV apart. Aligned by the mean electrostatic potential, HSE06's valence-band top lies 0.31 eV below r²SCAN+rVV10's, and its conduction-band bottom 0.18 eV above r²SCAN+rVV10's, whose gap is 1.21 eV with the supercell's settings. These values leave out spin–orbit coupling, which hardly changes the ground state's gap. Unless it is said below, a deep level stays put while those edges move, so its depth changes by that edge's shift.", "The defect's levels aren't settled, since at a charge of −2 a run didn't finish or didn't settle.", "The study goes on without counting those runs of the defect, so none of the numbers below is settled. That leaves no calculated state at a charge of −2, though one there may be stable. It may lie far lower, so any formation energy below may be far too high, and any charge beyond those that were calculated is a guess. As the Fermi level rises through the gap, the defect's charge goes from 0 to −1. (0/−1) isn't settled: at a charge of 0, a further hole may well be held like the one before it, but this method can't show by how much. It isn't known whether the defect can turn positive.", "At a charge of −1, with six unpaired electrons and 94% of the atoms' spin on one Eu, it has 6 S at 2.72 Å, where Zr had 6 S at 2.56 Å.", "Formation energy, not settled: 1.73 eV with the Fermi level in mid-gap (2.56 eV or less at the valence-band top and 0.88 eV at the conduction-band bottom), under the conditions of growth that favour the defect most, with chemical potentials, counted from the elements at 0 K, of −4.97 eV for Eu and −4.65 eV for Zr, in equilibrium with solid HfS₂ from the Materials Project, solid ZrS₂ from the Materials Project, solid ZrS₃ from the Materials Project and solid Eu₅Hf₃S₁₂ (structure by analogy). These energies put the crystal 8 meV per atom above its competing phases of other formulas, which is within the functional's error, so it is taken as level with them, which narrows the chemical potentials' range or fixes them.", "Where Eu has a partly filled d or f shell, its levels are less sure, since r²SCAN misplaces such a shell. At a charge of +1 a state with six unpaired electrons lay lowest in PBEsol, but had some of its charge in a band. So the one that was kept, with four unpaired electrons, may be an excited state, and that charge more stable than it seems. Spin–orbit coupling is left out, though it is strong in the f shell of Eu.", "These further numbers aren't settled. A state at a charge of 0 isn't counted, since some of the charge is in a band. A state at a charge of +1 isn't counted, since a carrier is too loosely held for this method to be trusted on its energy. If they are counted, then by r²SCAN+rVV10's own states, at +1, 0, −1 and −3, (0/−1) lies 0.02 eV inside the valence band, and (+1/−1) lies 0.04 eV above the valence-band top. A carrier in a wide orbital is counted from its band edge there, and moves with it from r²SCAN to HSE06. The energy of so spread a hole depends on the cell. At its one k-point, the perfect crystal's highest filled level lies 0.07 eV below the valence-band top."]}, "run_times": {"this_property": ["Our DFT code, r²SCAN single point, 2 runs (12 atoms): 9 s (50 k-points) and 12 s (5×5×5 k-mesh) on 4 vCPUs (AMD EPYC).", "Our DFT code, r²SCAN single point with band energies, 2 runs (12 atoms, 50 k-points): 11 s (bands at 11 k-points) and 16 s (bands at 33 k-points) on 4 vCPUs (AMD EPYC).", "Our DFT code, HSE06 single point with band energies (12 atoms, 4×4×4 k-mesh, bands at 1 k-point): 67 s on 16 vCPUs (AMD EPYC).", "Our DFT code, r²SCAN single point with band energies (12 atoms, 4×4×4 k-mesh, bands at 4 k-points): 7 s on 4 vCPUs (AMD EPYC).", "Our DFT code, r²SCAN DFPT Γ-point phonons, permittivity and Born charges with their ground state (12 atoms, 108 k-points, 6×6×6 k-mesh for the density and further k-points of its own for the field's response): 78 s on 16 vCPUs (AMD EPYC).", "pydefect, finite-size charge corrections, 18 runs: 2 to 4 s each on 4 vCPUs (AMD EPYC), summing to 54 s.", "Its runs, timed or not, include those on the perfect crystal, and any on an element, but not those behind its hull of competing phases."]}}